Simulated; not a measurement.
{"formula": "Mg16MoAl12", "space_group": "R3m", "property": "orbital make-up of the electronic states", "method": {"name": "r²SCAN, with Löwdin's projections of the states", "program": "our DFT code", "known_error": "In our tests on 61 crystals, our DFT code and VASP agreed within 0.05 eV on a centre and 1 point on a share nine times in ten, but another choice of orbitals often changes a share by 10 to 60% of itself, and typically moves a centre by 0.1 eV, or by 0.3 for an early metal's d and 0.7 for a metal's p."}, "notes": ["Our DFT code projects the states on free atoms' orbitals, made orthogonal by Löwdin's method, and our own script averages over energy, so counts and shares are approximate."], "caution": "The crystal's structure or ground state is in some doubt; see the notes after the results.", "structure": {"cell": {"a": 14.441, "c": 9.273}, "sites": [["Mg", "3a", 0, 0, 0], ["Mg", "9b", 0.0959, 0.9041, 0.4955], ["Mg", "9b", 0.1188, 0.8812, 0.8921], ["Mg", "9b", 0.2017, 0.7983, 0.1218], ["Mg", "18c", 0.0401, 0.3599, 0.3668], ["Mo", "3a", 0, 0, 0.2964], ["Al", "9b", 0.2072, 0.7928, 0.6106], ["Al", "9b", 0.2703, 0.7297, 0.38], ["Al", "18c", 0.0008, 0.1812, 0.1896]], "relaxed_in": "r²SCAN", "starting_structure": "a calculated one from the Alexandria database"}, "values": {"filled_shells": null, "shares_at_the_fermi_level_percent": null}, "ground_state": {"method": "r²SCAN", "program": "our DFT code", "energy_above_hull_meV_per_atom": 77, "magnetic_order": "ferromagnetic"}, "notes_on_the_results": {"notes": ["A run for this analysis departs from the ground state's: a moment differs by 0.18 μB. So one of the two isn't converged, or they are in different states. For that reason its figures, which follow, don't count as the crystal's values. Filled states per atom, of the shells that this analysis covers, with their centre, and in brackets their mean energies around the 10% and the 90% mark: Mo 4d, 5.9 electrons at −1.53 eV (−4.01 to −0.29); Al 3p, 3.0 electrons at −3.22 eV (−6.55 to −0.79). Energies are from the Fermi level, and states are counted down to −17 eV. A shell may have gaps between its marks, and a little weight in a distant band can pull either one far out.", "A run for this analysis departs from the ground state's: a moment differs by 0.18 μB. So one of the two isn't converged, or they are in different states. For that reason its figures, which follow, don't count as the crystal's values. States at the Fermi level, per eV and per atom of each element: Mo 4d 1.806 and Al 3p 0.305. So the states there are 18% Mo 4d, 36% Al 3p and 47% in other orbitals. All the states, of both spins, per eV and atom: 0.353 at the Fermi level. Below it they average 0.362 over 0.3 eV and 0.397 over 1.5 eV, and above it 0.384 and 0.422. Within 1.5 eV of the Fermi level, and averaged over about 0.1 eV, that density is highest (0.47) at +0.75 eV. It is lowest (0.34) at −0.05 eV.", "The remaining notes are on the crystal's structure and ground state.", "DFT often gives a metal weak moments that the real one lacks, so this one's may not be real."]}, "run_times": {"this_property": ["Our DFT code, r²SCAN single point with density of states, 3 runs (29 atoms, 9×9×9 k-mesh for the density of states, spin-polarised): from 4.2 min (5×5×5 k-mesh) to 7.6 min (7×7×7 k-mesh) on 16 vCPUs (Intel Xeon), summing to 18 min."]}}